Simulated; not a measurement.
{"formula": "K2NaBiSb2", "space_group": "Ibam", "property": "Bader charges", "method": {"name": "r²SCAN+rVV10, with Bader's analysis of the density", "program": "our DFT code", "known_error": "In our tests on over 100 crystals, our DFT code's and VASP's mean charges of an element differed by 0.01 e in the median, and by about 0.3 e at most, in perchlorates, where our DFT code's match a calculation with all the electrons."}, "notes": ["A Bader charge is not an oxidation state: in a salt it's usually smaller, and in an alloy it also counts how the atoms share the space.", "Our own script averages the atoms' charges, and gives any maximum of the density on a bond between two like atoms of a non-metal or metalloid to those atoms.", "The values leave out spin–orbit coupling.", "The remaining notes are on the crystal's structure and ground state.", "The ground state's two gaps alone don't show whether spin–orbit coupling has inverted the bands.", "Without spin–orbit coupling, the gap in r²SCAN+rVV10 of a compound of Pb, Bi or Po can be far wider than the real one, as it is in PbTe and Bi₂Te₃.", "With spin–orbit coupling a gap in r²SCAN+rVV10 is usually too narrow, unless the bands are inverted, so it needn't be nearer the real one than the gap without."], "structure": {"cell": {"a": 7.171, "b": 16.469, "c": 7.446}, "sites": [["K", "8j", 0.243, 0.1731, 0], ["Na", "4a", 0, 0, 0.25], ["Bi", "4b", 0.5, 0, 0.25], ["Sb", "8j", 0.2396, 0.39, 0]], "relaxed_in": "r²SCAN+rVV10", "starting_structure": "a calculated one from the Alexandria database"}, "values": {"mean_charges_e": {"K": 0.77, "Na": 0.79, "Bi": 0.16, "Sb": -1.24}, "mean_basin_volumes_Å3": {"K": 25.7, "Na": 10.9, "Bi": 34.6, "Sb": 61.5}}, "ground_state": {"method": "r²SCAN+rVV10", "program": "our DFT code", "energy_above_hull_meV_per_atom": 46, "magnetic_order": "none"}, "repeats": [{"of": "Bader's analysis", "report": ["The program critic2 divided VASP's r²SCAN+rVV10 density of our DFT code's structure among the atoms by Bader's method.", "Bader charges, in e, as each element's mean: K +0.76, Na +0.79, Bi +0.15 and Sb −1.23."]}], "run_times": {"this_property": ["Our DFT code, r²SCAN+rVV10 single point with Bader charges (12 atoms, 96 k-points): 44 s on 4 vCPUs (Intel Xeon)."]}}